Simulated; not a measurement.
{"formula": "Fe3CoAl4", "space_group": "P4/mmm", "property": "altermagnetism and spin splitting", "method": {"name": "r²SCAN", "program": "dft", "known_error": "Its classing of a given order agreed with a second analysis for all 137 antiferromagnets in our tests, so it is as sure as the calculated order and structure."}, "notes": ["The remaining notes are on the crystal's structure and ground state.", "r²SCAN puts the magnetic metals Cr, Fe and Co too low in energy beside many of their compounds, so one that has been made can seem unstable, most of all where that element is among its competing phases.", "r²SCAN can give a metal moments that are too large, or that the real one lacks, and can choose the wrong order."], "caution": "The crystal's structure or ground state is in some doubt; see the notes after the results.", "values": {"is_altermagnet": false, "largest_spin_moment_within_a_sphere_μB": 2.19}, "structure": {"cell": {"a": 2.761, "c": 12.864}, "sites": [["Fe", "1a", 0, 0, 0], ["Fe", "2g", 0, 0, 0.2579], ["Co", "1b", 0, 0, 0.5], ["Al", "2h", 0.5, 0.5, 0.1291], ["Al", "2h", 0.5, 0.5, 0.3861]], "relaxed_in": "r²SCAN", "starting_structure": "a calculated one from the Alexandria database"}, "ground_state": {"method": "r²SCAN", "program": "dft", "energy_above_hull_meV_per_atom": 15, "magnetic_order": "antiferromagnetic"}, "notes_on_the_results": {"notes": ["In the calculated order, spins are opposed in all of the Co–Co pairs at 2.76 Å and in all of the Fe1–Fe1 pairs at 2.76 Å. An element's sites are numbered as they come in the structure. The real crystal's pattern can be another.", "It isn't an altermagnet, since a translation takes one spin's atoms to the other's, which makes the two spins' bands the same at every k-point. None of the orders that were searched is one.", "The remaining notes are on the crystal's structure and ground state.", "Against the structure on which the magnetic orders were first compared, the lowest one's relaxation strains the crystal by up to 6.5% and shifts atoms by up to 0.07 Å."]}}